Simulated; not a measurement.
{"formula": "KLiLa2Br8", "space_group": "P2/m", "property": "effective masses", "method": {"name": "r²SCAN+rVV10 without spin–orbit coupling or phonons, as the bare bands' conductivity masses, averaged over each edge's carriers at 300 K", "program": "The DFT code and BoltzTraP2 26.3.1"}, "notes": ["A carrier's mass is the harmonic mean over directions.", "The distance to the next band is the least at one k-point, among the states within 0.1 eV of the edge.", "A density-of-states mass gives the effective density of states at 300 K, and can lie under the conductivity mass where a band isn't parabolic.", "Values are capped at 50 mₑ. A heavier mass is only rough, and the interpolation's noise can make it far too light.", "Coordinates of k are in the reciprocal axes of the conventional cell.", "The remaining notes are on the crystal's structure and ground state.", "The gap of a halide in r²SCAN+rVV10 is typically 25 to 35% too narrow, by our tests."], "caution": "Some of these results are doubtful; see the notes after them.", "values": {"electron_mass_mₑ": 42, "electron_masses_by_direction_mₑ": {"along b": 16, "at 20° from a": "over 50", "at 20° from the normal to the ab plane": "over 50"}, "electron_density_of_states_mass_mₑ": 17, "effective_density_of_conduction_states_at_300_K_per_cm3": 1.8e+21, "conduction_bottom_at": "zone-boundary point k = (0, 0.5, 0.5)", "distance_to_the_next_conduction_band_eV": 0.07, "hole_mass_mₑ": 3.9, "hole_masses_by_direction_mₑ": {"at 5° from [101]": 1.8, "at 8° from [10−1]": 6.2, "along b": 17}, "hole_density_of_states_mass_mₑ": 7.4, "effective_density_of_valence_states_at_300_K_per_cm3": 5e+20, "valence_top_at": "Γ", "distance_to_the_next_valence_band_eV": 0.0}, "structure": {"cell": {"a": 6.681, "b": 9.039, "c": 6.949, "beta": 93.42}, "sites": [["K", "1a", 0, 0, 0], ["Li", "1b", 0, 0.5, 0], ["La", "2l", 0.5, 0.2584, 0.5], ["Br", "2m", 0.2644, 0, 0.6334], ["Br", "2n", 0.2551, 0.5, 0.6575], ["Br", "4o", 0.2416, 0.2832, 0.1541]], "relaxed_in": "r²SCAN+rVV10", "starting_structure": "a calculated one from the Alexandria database"}, "ground_state": {"method": "r²SCAN+rVV10", "program": "dft", "energy_above_hull_meV_per_atom": 110, "magnetic_order": "none"}, "notes_on_the_results": {"notes": ["Electrons, whose edge lies at the zone-boundary point k = (0, 0.5, 0.5): 15.6 mₑ along b, 180 at 20° from a and 590 at 20° from the normal to the ab plane, with a harmonic mean of 42.2. Their density-of-states mass, with all bands and valleys, is 17.2 mₑ. At the edge's own wavevector, the next band lies 0.11 eV higher. Among the states within 0.1 eV of the edge, that vertical distance falls to about 0.07 eV.", "HSE06 puts the conduction bottom at Γ, so the electrons' masses may differ from these."], "on_the_method": {"known_error": "We have no test on bands as narrow as its electrons' and holes', whose masses depend strongly on the functional, and whose real carriers often hop as small polarons."}}, "run_times": {"this_property": ["r²SCAN+rVV10 single point with band energies, 6 runs (12 atoms, 24 k-points): from 6 s (bands at 44 k-points) to 42 s (bands at 320 k-points) on 16 vCPUs, summing to 85 s.", "BoltzTraP2, band interpolation and Boltzmann transport (12 atoms, 23 bands, 593 irreducible k-points): 30 s on 4 vCPUs (Intel Xeon).", "Together these used 25 vCPU-minutes."]}}